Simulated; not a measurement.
{"formula": "CaVSi2O7", "space_group": "C2", "property": "a calculation that gave no result", "of": {"calculation": "magnetocrystalline anisotropy", "settings": {"functional": "r2SCAN", "self-consistent": false}}, "method": {"name": "magnetocrystalline anisotropy, for the crystal as relaxed in r²SCAN+U (U = 1 eV on V)", "program": "dft"}, "notes": ["The remaining notes are on the crystal's structure and ground state.", "r²SCAN+U can choose the wrong magnetic order, or give one to a crystal that really has none.", "A U can give moments to a compound with one d electron that really has none, as it does the metal SrVO₃, and VO₂, whose ions really pair."], "structure": {"cell": {"a": 6.645, "b": 8.261, "c": 4.558, "beta": 99.53}, "sites": [["Ca", "2a", 0, 0, 0], ["V", "2a", 0, 0.6038, 0], ["Si", "4c", 0.2161, 0.2763, 0.4245], ["O", "2b", 0, 0.1993, 0.5], ["O", "4c", 0.1256, 0.7858, 0.27], ["O", "4c", 0.1749, 0.4428, 0.2384], ["O", "4c", 0.2124, 0.6341, 0.7904]], "relaxed_in": "r²SCAN+U (U = 1 eV on V)", "starting_structure": "a calculated one from the Alexandria database"}, "ground_state": {"method": "r²SCAN+U", "program": "dft", "energy_above_hull_meV_per_atom": 56, "magnetic_order": "ferromagnetic"}, "notes_on_the_results": {"notes": ["The anisotropy is not settled, since second variation couldn't be solved, and self-consistent runs alone aren't made for an order of so low a symmetry. The finest k-mesh has 128 points, with a smearing of 0.05 eV."]}, "run_times": {"this_calculation": ["r²SCAN single point with force-theorem magnetic anisotropy, stopped by an error (11 atoms, 75 k-points, spin-polarised): 20 s on 16 vCPUs (Intel Xeon).", "r²SCAN single point, 2 runs (11 atoms, spin-polarised): 14 s (75 k-points) and 27 s (128 k-points) on 4 vCPUs (AMD EPYC).", "pymatgen, Ewald sums of magnetic dipoles: 2 s on 4 vCPUs (AMD EPYC).", "Together these used 8.2 vCPU-minutes."]}}